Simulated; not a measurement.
{"formula": "RbTaBr6", "space_group": "F-43m", "property": "refractive index and optical absorption", "method": {"name": "r²SCAN+rVV10 by independent particles, moved to HSE06's gap, without excitons, local fields, phonons or spin–orbit coupling", "program": "dft", "known_error": "In our tests on 54 crystals with direct gaps over 1.2 eV, it missed the refractive index measured below the gap by 3% on average, while Abbe numbers were about a quarter too high, and absorption near the edge was often only half the measured."}, "notes": ["The onsets share the error of HSE06's gap. We have no test on such crystals, and in our tests on other compounds of early transition metals HSE06 was usually wider than the measured gap, mostly an edge of absorption, by 0.4 to 1.0 eV.", "The remaining notes are on the crystal's structure and ground state.", "The gap of a halide in r²SCAN+rVV10 is typically 25 to 35% too narrow, by our tests.", "With spin–orbit coupling a gap in r²SCAN+rVV10 is usually too narrow, so it needn't be nearer the real one than the gap without."], "caution": "Some of these results are doubtful; see the notes after them.", "values": {"refractive_index_at_long_wavelengths": 2.03, "electronic_permittivity": 4.14, "refractive_index_at_589_nm": 2.2, "abbe_number": 6.7, "onset_of_direct_absorption_at_1_per_μm_eV": 2.9, "onset_above_band_gap_eV": 0.13, "onset_of_direct_absorption_at_10_per_μm_eV": 3.26, "direct_absorption_at_589_nm_per_μm": 0, "efficiency_of_an_ideal_solar_cell_0.5_μm_thick_by_direct_absorption_percent": 5.7}, "structure": {"cell": {"a": 10.421}, "sites": [["Rb", "4a", 0, 0, 0], ["Ta", "4c", 0.25, 0.25, 0.25], ["Br", "24g", 0.0084, 0.25, 0.25]], "relaxed_in": "r²SCAN+rVV10", "starting_structure": "a calculated one, made by putting other elements into a structure from the Materials Project or the Crystallography Open Database and relaxing it with the learned potential PET-OMat"}, "ground_state": {"method": "r²SCAN+rVV10", "program": "dft", "energy_above_hull_meV_per_atom": 27, "magnetic_order": "none"}, "notes_on_the_results": {"notes": ["Every transition is moved up by 0.70 eV, which makes the least direct gap 2.78 eV, as in HSE06. That is also its band gap, to within 0.02 eV.", "The transition across r²SCAN+rVV10's least direct gap, at X, is forbidden or nearly so: its Kane energy 2|p|²/m is under 0.01 eV. The first transition at that point whose mean Kane energy is 1 eV or more lies 0.59 eV higher.", "Up to 10 eV, the mean ε₂, smoothed by 0.1 eV, has peaks of 8.5 at 3.5 eV, 3.0 at 6.6 eV and 3.7 at 9.4 eV.", "Sunlight (AM1.5G) offers 3.4 mA/cm² above the band gap of 2.76 eV, of which a film 500 nm thick on a mirror, with no reflection at its front, absorbs 2.5. With only the radiative loss of a perfect absorber with that gap, a film's efficiency would be 5.7%.", "Spin–orbit coupling, which is left out, narrows the least direct gap by 0.18 eV, and may move the onsets by as much. The Abbe number would be lower, with the edge so near to blue light.", "The remaining notes are on the crystal's structure and ground state.", "The crystal lies 27 meV per atom above another structure of this formula, one from OQMD in space group C2/c."]}, "run_times": {"this_property": ["HSE06 single point with band energies (8 atoms, 3×3×3 k-mesh, bands at 3 k-points): 9 s on 16 vCPUs (AMD EPYC).", "r²SCAN+rVV10 single point with independent-particle optics (8 atoms, 4×4×4 k-mesh, 86 bands, k·p interpolation between the k-points): 35 s on 4 vCPUs (Intel Xeon).", "r²SCAN+rVV10 single point with independent-particle optics (8 atoms, 4×4×4 k-mesh, 1 k-point for the optics, 22 empty bands): 24 s on 4 vCPUs (Intel Xeon).", "Together these used 6.3 vCPU-minutes."]}}